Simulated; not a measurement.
{"formula": "Cu2In2TeS3", "space_group": "C2", "property": "orbital make-up of the electronic states", "method": {"name": "r²SCAN, with Löwdin's projections of the states", "program": "our DFT code", "known_error": "In our tests on 61 crystals, our DFT code and VASP agreed within 0.05 eV on a centre and 1 point on a share nine times in ten, but another choice of orbitals often changes a share by 10 to 60% of itself, and typically moves a centre by 0.1 eV, or by 0.3 for an early metal's d and 0.7 for a metal's p."}, "notes": ["Our DFT code projects the states on free atoms' orbitals, made orthogonal by Löwdin's method, and our own script averages over energy, so counts and shares are approximate.", "A shell's centre is the mean energy of the middle 80% of its filled states, over all its element's atoms, and its marks are the means around their 10% and 90% points. Its count includes its share of the bonds, so a formally empty shell has one too.", "Energies are from the valence-band top, and states are counted down to −12 eV, or −17 for In 5s, In 5p, Te 5s, Te 5p and S 3p. A shell may have gaps between its marks, so its centre is a mean and needn't be a level. Weight in a distant band can pull a mark far out, and the centre too.", "The shares of the highest filled and the lowest empty state are means over any states that are degenerate with them. Those within 0.3 eV can differ, since a flatter band nearby can outweigh that state.", "The rest of the states lies in shells that aren't named, such as most elements' outer s, or in no orbital, as between the atoms. At the lowest empty state it is so large that the named shells are a poor description. Most metals' empty p shells aren't projected on, so their neighbours' counts and shares take in part of that weight.", "These states are calculated without spin–orbit coupling, which would split In 5p and Te 5p, and could mix or swap the make-up of the band edges.", "The remaining notes are on the crystal's structure and ground state.", "The ground state's two gaps alone don't show whether spin–orbit coupling has inverted the bands.", "r²SCAN puts Cu's and Ag's filled d levels too high, so such a compound's gap is typically 0.6 to 1.1 eV too narrow, and can close."], "caution": "Some of these results are doubtful; see the notes after them.", "values": {"filled_shells": {"Cu 3d": {"electrons_per_atom": 9.8, "centre_eV": -1.84, "lower_mark_eV": -3.7, "upper_mark_eV": -0.8}, "In 5s": {"electrons_per_atom": 1.0, "centre_eV": -6.8, "lower_mark_eV": -13.2, "upper_mark_eV": -2.7}, "In 5p": {"electrons_per_atom": 1.6, "centre_eV": null, "lower_mark_eV": null, "upper_mark_eV": -1.7}, "Te 5s": {"electrons_per_atom": 1.7, "centre_eV": -11.51, "lower_mark_eV": -12.0, "upper_mark_eV": -7.5}, "Te 5p": {"electrons_per_atom": 4.5, "centre_eV": -3.02, "lower_mark_eV": -5.7, "upper_mark_eV": -0.6}, "S 3p": {"electrons_per_atom": 4.8, "centre_eV": -4.07, "lower_mark_eV": -6.2, "upper_mark_eV": -1.2}}, "shares_within_0.3_eV_of_the_valence_band_top_percent": {"Cu 3d": 45, "S 3p": 31, "Te 5p": 18, "In 5p": 2, "the rest": 3}, "shares_within_0.3_eV_of_the_conduction_band_bottom_percent": {"In 5s": 28, "S 3p": 16, "Te 5p": 8, "Cu 3d": 7, "In 5p": 4, "Te 5s": 2, "the rest": 34}, "shares_of_the_highest_filled_state_percent": {"Cu 3d": 47, "S 3p": 41, "Te 5p": 9, "the rest": 2}, "shares_of_the_lowest_empty_state_percent": {"In 5s": 32, "S 3p": 8, "Te 5p": 7, "In 5p": 4, "Cu 3d": 4, "Te 5s": 3, "the rest": 42}}, "structure": {"cell": {"a": 12.778, "b": 5.715, "c": 5.678, "beta": 116.22}, "sites": [["Cu", "4c", 0.1382, 0, 0.415], ["In", "4c", 0.1297, 0.4597, 0.8648], ["Te", "2a", 0, 0.7695, 0], ["S", "2b", 0, 0.1974, 0.5], ["S", "4c", 0.2498, 0.7282, 0.7255]], "relaxed_in": "r²SCAN", "starting_structure": "a calculated one from the Open Quantum Materials Database"}, "ground_state": {"method": "r²SCAN", "program": "our DFT code", "energy_above_hull_meV_per_atom": 29, "magnetic_order": "none"}, "notes_on_the_results": {"notes": ["Part of In 5p lies far down, among the s bands, which pull its lower mark down to −13.6 eV, and can pull its centre too, which comes out at −6.14 eV, so neither is given as a value.", "At the conduction-band bottom the band is so light that few k-points lie near it, so the shares within 0.3 eV of it may be off by 10 points."]}, "run_times": {"this_property": ["Our DFT code, r²SCAN single point with density of states (8 atoms, 6×6×6 k-mesh, 11×11×11 k-mesh for the density of states): 48 s on 16 vCPUs (AMD EPYC)."]}}